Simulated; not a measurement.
{"formula": "SnO2", "space_group": "Pa-3", "property": "point defect", "of": {"defect": "V on Sn's site"}, "method": {"name": "r²SCAN supercell at one k-point, searched from several starting structures in PBEsol, relaxed in VASP, given its energies by single points in our DFT code, corrected for its size, and set against HSE06's band edges", "program": "VASP 6.6.1 for the supercells' structures, with our DFT code for their energies, our DFT code for the band edges and the permittivity, and pydefect 0.10.1 for the correction", "known_error": "Twenty-nine levels of Ti to Cu, nearly all in tetrahedral semiconductors, were 0.2 eV from measured ones on average, but both in gaps of over 3.5 eV were 0.8 too high; formation energies were 0.5 eV off for Schottky and Frenkel pairs, nearly all in halides, and a like calculation of neutral oxygen vacancies was 0.8 eV off. All those tests but the oxygen vacancies' had VASP's energies for the supercells, and not our DFT code's. The cells weren't relaxed again in our DFT code, which would usually change the energies only slightly. A capture's relaxation and emission peak are more sensitive to that."}, "notes": ["Where V has a partly filled d or f shell, its levels are less sure, since r²SCAN misplaces such a shell.", "The remaining notes are on the crystal's structure and ground state.", "The gap of an oxide of Zn, Cd, In or tetravalent Sn in r²SCAN is often half the real one."], "caution": "Some of these results are doubtful; see the notes after them.", "structure": {"cell": {"a": 5.101}, "sites": [["Sn", "4a", 0, 0, 0], ["O", "8c", 0.3397, 0.3397, 0.3397]], "relaxed_in": "r²SCAN", "starting_structure": "a calculated one from the Materials Project"}, "values": {"host_band_gap_eV": 2.57, "stable_charges": [1, 0], "further_charges_may_be_stable": true, "transition_levels": [{"charges": "+1/0", "above_valence_band_eV": 1.72, "below_conduction_band_eV": 0.85, "kind": "electron localised at the defect"}], "formation_energy_with_fermi_level_at_valence_band_top_eV": {"+1": -0.9, "0": 0.82, "-1": 4.12}, "formation_energy_with_fermi_level_in_mid_gap_eV": 0.38, "growth_for_these_energies": {"favours_the_defect": "most", "chemical_potentials_from_elements_at_0_K_eV": {"V": -3.15, "Sn": -0.5}, "in_equilibrium_with": ["solid SnVO₄ from the Materials Project"]}, "unpaired_electrons": {"+1": 0, "0": 1}, "capture_of_a_carrier": {"charge_before": 0, "captures": "hole", "zero_phonon_line_eV": 1.72, "relaxation_energy_eV": 0.57, "mean_phonon_energy_meV": 69, "huang_rhys_factor": 8.2, "classical_barrier_to_nonradiative_capture_eV": 0.58, "emission_peak_if_radiative_eV": 1.15, "emission_width_at_300_K_eV": 0.5}}, "ground_state": {"method": "r²SCAN", "program": "our DFT code", "energy_above_hull_meV_per_atom": 99, "magnetic_order": "none"}, "notes_on_the_results": {"notes": ["Charges from +1 to −1 were calculated, in a supercell of 96 atoms whose images lie 10.2 Å apart. There, at one mean-value k-point, away from Γ, VASP relaxed 13 defect structures with PBEsol, and then, with r²SCAN, the best at each charge that the defect held. A relaxation stops, often at its first step in the second functional, once it is predicted to gain under 4 meV more in the first or 8 meV in the second, and that gain is counted. One that runs out of steps may have up to 50 meV left. The size correction (after Kumagai and Oba) uses a static permittivity of 21.", "Aligned by the mean electrostatic potential, HSE06's valence-band top lies 0.85 eV below r²SCAN's, and its conduction-band bottom 0.09 eV above r²SCAN's, whose gap is 1.62 eV with the supercell's settings. These values leave out spin–orbit coupling, which hardly changes the ground state's gap. Unless it is said below, a deep level stays put while those edges move, so its depth changes by that edge's shift.", "The formation energies and levels are from single points in our DFT code with r²SCAN, at the same k-point, on the structures that VASP relaxed: the perfect cell's and the defect's at charges of +1, 0 and −1, and also as the trapped electron distorts it. The elements' energies are our DFT code's too, as the chemical potentials are. The structures, the spins, the orbitals that decide which states count and the relaxation that follows a capture are VASP's. So are r²SCAN's own gap and band edges above, and the energy by which the perfect crystal traps a carrier, which therefore compares only roughly with the energies here.", "At the level (+1/0) the electron is localised on a single V (one with 6 O neighbours). Its energy is taken from the orbital that it fills, in the distorted cell with that orbital empty, since r²SCAN would spread it out, and moves with the conduction-band bottom from r²SCAN to HSE06. It isn't known whether the defect can turn negative, since no starting structure put a second electron into the first one's distortion.", "At a charge of +1, it has 6 O at 1.92 Å, where Sn had 6 O at 2.08 Å. At a charge of 0 the defect has the localised electron. 81% of its orbital is on one V. The V's 6 bonds to O, of 1.92 Å, lengthen by 0.05 Å.", "At a charge of 0 the defect can capture a hole from the valence-band top, which frees 1.72 eV. The atoms then move, by 1.1 amu^½ Å in mass-weighted distance, and give 0.57 eV to phonons, so the emission peaks at 1.15 eV. Of that relaxation, 0.29 eV is the correction for the cell's size, mostly for the ions' polarisation beyond it. The motion and its forces are only those within the cell. By the forces that set off that motion, the phonons' mean energy is 69 meV, and so the Huang–Rhys factor is 8.2. That makes the band 0.47 eV wide at half its height in the cold, and 0.50 eV at 300 K. The two states' parabolas cross 0.58 eV up, which is the classical barrier to capture without light. Any error in HSE06's gap passes into these energies. Stiff modes rule the phonons' mean energy, so the Huang–Rhys factor is a lower bound. This isn't the light of a transition within V's own d or f shells, which wasn't calculated. The hole is taken from its band's edge, though by this method it first traps itself in this crystal, by 0.64 eV, which would lower the zero-phonon line by as much. In our tests in GaN, this method's emission peaks were 0.15 to 0.9 eV too low.", "O₂ is taken as no richer than at 1000 K and 1 bar, and all else is at 0 K. With the Fermi level less than 0.90 eV above the valence-band top its energy is below zero, so it would form until it had pushed the Fermi level back.", "Only the nearest neighbours are listed, so longer bonds may be left out. HSE06 often makes so wide a gap too narrow, by a few tenths of an eV or, in the widest, by over 2 eV, so levels may lie further from one edge or both than is given, and one just inside the true gap may be missed. The edges' error also passes into the formation energies of charged states, and of those with a shallow or localised carrier.", "The remaining notes are on the crystal's structure and ground state.", "The crystal lies 99 meV per atom above another structure of this formula, one from the Materials Project in space group P4_2/mnm."]}, "run_times": {"this_property": ["Our DFT code, r²SCAN single point (12 atoms, 5×5×5 k-mesh): 7 s on 4 vCPUs (Intel Xeon).", "Our DFT code, HSE06 single point with band energies (12 atoms, 5×5×5 k-mesh, bands at 1 k-point): 22 s on 16 vCPUs (Intel Xeon).", "Our DFT code, r²SCAN single point with band energies (12 atoms, 128 k-points, bands at 4 k-points): 6 s on 4 vCPUs (Intel Xeon).", "Our DFT code, r²SCAN DFPT Γ-point phonons, permittivity and Born charges with their ground state (12 atoms, 108 k-points, further k-points of its own for the field's response): 27 s on 16 vCPUs (AMD EPYC).", "pydefect, finite-size charge corrections, 20 runs: 2 to 3 s each on 4 vCPUs, summing to 48 s.", "Our DFT code, r²SCAN single point, 5 runs (96 atoms, 1 k-point): from 9 s to 3.9 min (spin-polarised, charged cell) on 4 vCPUs, summing to 9.4 min.", "Our DFT code, r²SCAN single point with band energies (12 atoms, 128 k-points, bands at 18 k-points): 15 s on 4 vCPUs (Intel Xeon).", "Its runs, timed or not, include those on the perfect crystal, and any on an element, but not those behind its hull of competing phases."]}}